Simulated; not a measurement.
{"formula": "BaV(SO4)2", "space_group": "R-3", "property": "refractive index and optical absorption", "method": {"name": "r²SCAN+U by independent particles, moved to HSE06's gap, without excitons, local fields, phonons or spin–orbit coupling", "program": "dft", "known_error": "We have no test on magnets, and in our tests on 54 other crystals with direct gaps over 1.2 eV, it missed the refractive index measured below the gap by 3% on average."}, "notes": ["In a magnet one shift for all transitions is crude, and those within an ion's own shell, which colour many such crystals, are missing.", "The onsets share the error of HSE06's gap. In our tests on seven magnetic oxides of Ti or V, HSE06's gap was 0.9 to 2.2 eV wider than the measured one.", "Coordinates of k are in the reciprocal axes of the conventional cell.", "The remaining notes are on the crystal's structure and ground state.", "In our tests on oxides, the gap in r²SCAN with a U missed measured ones by 0.5 eV on average, and was about as often too wide as too narrow.", "r²SCAN+U can choose the wrong magnetic order, or give one to a crystal that really has none."], "caution": "The crystal's structure or ground state is in some doubt; see the notes after the results.", "structure": {"cell": {"a": 4.932, "c": 22.141}, "sites": [["Ba", "3a", 0, 0, 0], ["V", "3b", 0, 0, 0.5], ["S", "6c", 0, 0, 0.2449], ["O", "6c", 0, 0, 0.312], ["O", "18f", 0.0133, 0.2922, 0.2246]], "relaxed_in": "r²SCAN+U (U = 1 eV on V)", "starting_structure": "a calculated one from the Alexandria database"}, "values": {"refractive_index_at_long_wavelengths": 1.69, "electronic_permittivity": 2.87, "refractive_index_at_589_nm": 1.71, "refractive_index_at_589_nm_by_polarisation": {"across c": 1.72, "along c": 1.69}, "birefringence_at_long_wavelengths": 0.021, "birefringence_at_589_nm": 0.022, "abbe_number": 68, "onset_of_direct_absorption_at_1_per_μm_eV": 4.83, "onset_above_band_gap_eV": 0.07, "onset_of_direct_absorption_at_10_per_μm_eV": 8.13, "direct_absorption_at_589_nm_per_μm": 0, "efficiency_of_an_ideal_solar_cell_0.5_μm_thick_by_direct_absorption_percent": 0.0}, "ground_state": {"method": "r²SCAN+U", "program": "dft", "energy_above_hull_meV_per_atom": 44, "magnetic_order": "ferromagnetic", "kind_of_order_is_decided_in_this_method": false}, "notes_on_the_results": {"notes": ["Every transition is moved up by 1.04 eV, which makes the least direct gap 4.79 eV, as in HSE06. The band gap in HSE06 is 4.76 eV, and without phonons nothing is absorbed between the two.", "The transition across r²SCAN+U's least direct gap, at a point near k = (0.44, −0.3, 1.12), is forbidden or nearly so: its Kane energy 2|p|²/m is under 0.01 eV. No transition at that point up to 3.0 eV higher has a mean Kane energy of 1 eV.", "Some polarisation reaches 1 per μm at 4.82 eV, and at 4.98 eV all of them do, a spread of 0.16 eV. By axis, it is first reached at 4.82 eV across c and 4.98 eV along c. In between, the strongest absorption falls back to 1.0 per μm, at 4.92 eV.", "Up to 12 eV, the mean ε₂, smoothed by 0.1 eV, has 5 peaks, of which the lowest in energy and the most prominent are 0.14 at 5.7 eV, 2.5 at 9.2 eV, 3.0 at 10.2 eV and 4.0 at 11.1 eV.", "The remaining notes are on the crystal's structure and ground state.", "The magnetic order is undecided, since the lowest states are too close to rank with confidence."]}, "run_times": {"this_property": ["HSE06 single point with band energies (12 atoms, 32 k-points, bands at 2 k-points, spin-polarised): 17 s on 16 vCPUs (AMD EPYC).", "r²SCAN+U single point with independent-particle optics (12 atoms, 256 k-points, 88 bands, k·p interpolation between the k-points, spin-polarised): 21 s on 16 vCPUs (AMD EPYC).", "r²SCAN+U single point with independent-particle optics (12 atoms, 256 k-points, 1 k-point for the optics, 31 empty bands, spin-polarised): 15 s on 16 vCPUs (AMD EPYC).", "Together these used 14 vCPU-minutes."]}}